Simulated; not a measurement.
{"formula": "Tl3SrMn2Cl9", "space_group": "P-3m1", "property": "refractive index and optical absorption", "method": {"name": "r²SCAN+U+rVV10 by independent particles, moved to HSE06's gap, without excitons, local fields, phonons or spin–orbit coupling", "program": "dft", "known_error": "We have no test on magnets, and in our tests on 54 other crystals with direct gaps over 1.2 eV, it missed the refractive index measured below the gap by 3% on average."}, "notes": ["In a magnet one shift for all transitions is crude, and those within an ion's own shell, which colour many such crystals, are missing. If p, d or f levels of Tl form a band edge, spin–orbit coupling mixes them, which can brighten a weak or forbidden transition, though not one that parity forbids, and can shrink the spread between polarisations.", "Spin–orbit coupling, which is left out, narrows the band gap by an estimated 0.33 eV, and may move the onsets by as much.", "The onsets share the error of HSE06's gap. In our tests on 44 magnetic insulators of 3d metals, HSE06 missed the measured gap, mostly an edge of absorption, by 0.7 eV on average, and was usually too wide.", "The remaining notes are on the crystal's structure and ground state.", "In our tests on five chlorides and bromides, the gap in r²SCAN with a U was up to 1.5 eV too narrow.", "With spin–orbit coupling a gap in r²SCAN+U+rVV10 is usually too narrow, so it needn't be nearer the real one than the gap without.", "r²SCAN+U+rVV10 can choose the wrong magnetic order, or give one to a crystal that really has none."], "values": {"refractive_index_at_long_wavelengths": 1.87, "electronic_permittivity": 3.49, "refractive_index_at_589_nm": 1.91, "birefringence_at_long_wavelengths": 0.001, "birefringence_at_589_nm": 0.001, "abbe_number": 30, "onset_of_direct_absorption_at_1_per_μm_eV": 5.02, "onset_above_band_gap_eV": 0.3, "onset_of_direct_absorption_at_10_per_μm_eV": 5.71, "direct_absorption_at_589_nm_per_μm": 0, "efficiency_of_an_ideal_solar_cell_0.5_μm_thick_by_direct_absorption_percent": 0.0}, "structure": {"cell": {"a": 7.192, "c": 9.427}, "sites": [["Tl", "1a", 0, 0, 0], ["Tl", "2d", "1/3", "2/3", 0.2671], ["Sr", "1b", 0, 0, 0.5], ["Mn", "2d", "1/3", "2/3", 0.8393], ["Cl", "3e", 0.5, 0, 0], ["Cl", "6i", 0.1688, 0.8312, 0.6971]], "relaxed_in": "r²SCAN+U+rVV10 (U = 1.7 eV on Mn)", "starting_structure": "a calculated one from the Alexandria database"}, "ground_state": {"method": "r²SCAN+U+rVV10", "program": "dft", "energy_above_hull_meV_per_atom": 58, "magnetic_order": "antiferromagnetic"}, "notes_on_the_results": {"notes": ["Every transition is moved up by 0.77 eV, which makes the least direct gap 4.74 eV, as in HSE06. The band gap in HSE06 is 4.72 eV, and without phonons nothing is absorbed between the two.", "The transition across r²SCAN+U+rVV10's least direct gap, at L, is forbidden or nearly so: its Kane energy 2|p|²/m is under 0.01 eV. The first transition at that point whose mean Kane energy is 1 eV or more lies 0.79 eV higher.", "Some polarisation reaches 1 per μm at 5.00 eV, and at 5.16 eV all of them do, a spread of 0.16 eV. By axis, it is first reached at 5.00 eV across c and 5.16 eV along c.", "Up to 12 eV, the mean ε₂, smoothed by 0.1 eV, has peaks of 6.2 at 7.1 eV, 4.6 at 8.7 eV and 3.2 at 10.6 eV."]}, "run_times": {"this_property": ["HSE06 single point with band energies (15 atoms, 18 k-points, bands at 2 k-points, spin-polarised): 1.9 min on 16 vCPUs (Intel Xeon).", "r²SCAN+U+rVV10 single point with independent-particle optics (15 atoms, 108 k-points, 161 bands, k·p interpolation between the k-points, spin-polarised): 1.7 min on 16 vCPUs (Intel Xeon).", "r²SCAN+U+rVV10 single point with independent-particle optics (15 atoms, 108 k-points, 1 k-point for the optics, 52 empty bands, spin-polarised): 61 s on 16 vCPUs (Intel Xeon).", "Together these used 74 vCPU-minutes."]}}